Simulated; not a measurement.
{"formula": "Li2Ta3N5", "space_group": "C2/m", "property": "core-level shift in X-ray photoemission", "of": {"line": "N 1s", "reference": "TiN, in space group 225"}, "method": {"name": "r²SCAN without spin–orbit coupling, with a core electron lifted to the Fermi level on one atom in a supercell of 60 atoms, and the valence electrons relaxed (ΔSCF). Our own script subtracts the reference crystal's result", "program": "VASP 6.6.1", "known_error": "In our tests on 43 lines of metals it missed the measured shifts by 0.3 eV on average, and Pd's and Pt's in intermetallics were about 0.6 too high."}, "notes": ["The sites of N are numbered as the structure lists them, and a value without a site is the mean over its atoms.", "A positive shift is a higher binding energy than the reference's. The initial-state part is from the level's depth in the ground state, and the screening part is positive where the hole is screened less well than in the reference. Satellites, vibrations and surfaces are left out.", "The level's depth is from the crystal's own cell, and the screening part from two runs of the supercell with the same settings, with the hole and without. There the hole's atom is a species of its own, and the others may have softer PAW files.", "The reference was calculated at its measured structure."], "structure": {"cell": {"a": 9.818, "b": 4.194, "c": 9.634, "beta": 91.06}, "sites": [["Li", "4i", 0.0429, 0, 0.3465], ["Li", "4i", 0.1481, 0, 0.0474], ["Ta", "4i", 0.263, 0, 0.755], ["Ta", "4i", 0.358, 0, 0.4528], ["Ta", "4i", 0.4451, 0, 0.144], ["N", "4i", 0.0693, 0, 0.8439], ["N", "4i", 0.1546, 0, 0.5492], ["N", "4i", 0.2501, 0, 0.2492], ["N", "4i", 0.3622, 0, 0.9461], ["N", "4i", 0.4539, 0, 0.6541]], "relaxed_in": "r²SCAN", "starting_structure": "a calculated one from the Materials Project"}, "values": {"binding_energy_from_the_fermi_level_eV": 396.77, "binding_energy_shift_eV": -0.4, "initial_state_part_eV": -0.53, "screening_part_eV": 0.13, "binding_energy_from_the_fermi_level_by_site_eV": {"N1": 396.27, "N2": 396.84, "N3": 396.97, "N4": 396.56, "N5": 397.21}, "binding_energy_shift_by_site_eV": {"N1": -0.9, "N2": -0.33, "N3": -0.2, "N4": -0.61, "N5": 0.04}, "initial_state_part_by_site_eV": {"N1": -1.01, "N2": -0.43, "N3": -0.35, "N4": -0.76, "N5": -0.11}, "screening_part_by_site_eV": {"N1": 0.11, "N2": 0.1, "N3": 0.15, "N4": 0.16, "N5": 0.15}, "counted_from": "the Fermi level", "reference_counted_from": "the Fermi level"}, "ground_state": {"method": "r²SCAN", "program": "our DFT code", "energy_above_hull_meV_per_atom": 20, "magnetic_order": "none"}, "run_times": {"this_property": ["VASP, r²SCAN ground state with its core levels, 2 runs: 46 s (2 atoms, 22×22×22 k-mesh) and 5.3 min (20 atoms, 432 k-points) on 16 vCPUs.", "VASP, r²SCAN ΔSCF core-level binding energy from a ground state and a core-hole run, 6 runs: from 6.1 min (54 atoms, 4×4×4 k-mesh) to 9.3 min (60 atoms, 45 k-points) on 16 vCPUs (AMD EPYC), summing to 49 min.", "Together these used 15 vCPU-hours.", "Its runs, timed or not, include those on its reference."]}}